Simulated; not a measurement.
{"material": "amorphous Hf₀.₆Zr₀.₄O₂ on SiGe", "family": "amorphous insulators on silicon, germanium and other cubic channels", "design": {"channel": "SiGe", "host": "Hf", "guest": "Zr", "share": 0.4, "nitrogen": 0}, "what": "one periodic stack of amorphous Hf₀.₆Zr₀.₄O₂ and SiGe(001), with two interfaces", "formula": "Hf24Zr16Ge44O96Si44", "method": "A stack is periodic, with two abrupt interfaces on SiGe(001), and has no native oxide, interlayer, hydrogen or fixed charge. The insulator has just enough extra anions to take the electrons of the faces' cut bonds. The channel is an unstrained, ordered cell of eight atoms, and not a random alloy. The insulator was melted and quenched between the faces by the learned potential PET-MAD, with every mass set to 25 u, under restraints that keep the channel whole, its back bonds free of anions, the anions apart and the film unpolarised. Then r²SCAN relaxed it for up to about eight steps at one k-point, with the channel's inner planes held, and lined up the two sides by the potentials at their atoms. The insulator's edges are medians over 6 cells of the glass alone, which PET-MAD quenched and r²SCAN relaxed. They are from PBE0 with 1/ε∞ of exact exchange, in one snapshot of PET-MAD's zero-point and 300 K vibrations. The channel's edges are HSE06's at r²SCAN's lattice, with the valence edge raised as spin–orbit coupling raises r²SCAN's. The code is our DFT code, but for the channel's lattice and spin–orbit shift and the glass's ε∞, which are VASP's.", "check_against_measurements": {"summary": "This method failed its check, against internal photoemission from one group on 12 channels and photoemission from seven groups on silicon. Between channels, a change in the insulator's conduction edge over the channel's valence edge was 0.68 eV off (root mean square), where 0.5 was allowed and predicting no change gives 0.70. A change of insulator was 0.69 eV off for electrons, against 0.64, and 0.87 for holes, against 0.92. Without silica, both were about twice as far off as predicting no change. Against internal photoemission, the conduction edges of insulators other than silica lay 0.5 eV too low on silicon, on average, and 0.5 eV too high on germanium. Barriers for holes were 0.7 eV too high on average, and Al₂O₃'s and HfO₂'s on silicon 0.9 to 2.3 eV too high. Nine of the alloy channels weren't compared, SiGe among them. The channel's gap, which the barrier for electrons subtracts, is unchecked, as are the density, the permittivity and the bonds.", "properties": {}}, "caveats": ["The potential feels no long-range field, and it sets where the ions near the interface end up, and so the interface's dipole. Melting eight pairs again in r²SCAN moved their mean barriers by up to 0.7 eV, and the standard errors leave that out.", "A stack has a gap if r²SCAN gives it over 0.3 eV at its one k-point. The others are averaged in, and the mean is unsound if they are the majority.", "By our own rule, a cell is partly crystallised if its cations' strongest Bragg peak is over half a perfect crystal's. Glassy ones have 0.15 to 0.4 of it, and some lie between.", "The hybrid's gaps of these glasses can miss those of real films by about 2 eV either way. Silica's is 9.9 eV against a measured 8.9 (Afanas'ev and Stesmans, 2000)."], "this_stack": {"electron_barrier_ev": 1.758, "hole_barrier_ev": 3.158, "r2scan_gap_at_one_k_point_ev": 0.673}, "mean_of_all_stacks": {"electron_barrier_ev": 1.803, "hole_barrier_ev": 3.114, "percent_with_a_gap": 90.0}, "partly_crystallised": false, "strongest_bragg_peak_of_the_cations": 0.204, "mean_atom_of_the_channel_faces": {"bonds_to_insulator_anions": 2.0, "bonds_to_insulator_cations": 0.0, "bonds_along_the_face": 0.0, "share_with_under_four_bonds": 0.062}, "largest_force_left_ev_angstrom": 0.051, "quench_ps": 13.8, "structure_from_learned_potential": {"lattice_angstrom": [[11.106, 0.0, 0.0], [0.0, 11.106, 0.0], [0.0, 0.0, 30.801]], "sites_fractional": [["Si", 0.9817, 0.9745, 0.4471], ["Ge", 0.2633, 0.2606, 0.446], ["Si", 0.9846, 0.492, 0.4459], ["Ge", 0.27, 0.78, 0.4528], ["Si", 0.5027, 0.968, 0.4541], ["Ge", 0.7896, 0.2759, 0.4528], ["Si", 0.5378, 0.5337, 0.4556], ["Ge", 0.7571, 0.7571, 0.4483], ["Si", 0.1205, 0.3758, 0.4048], ["Ge", 0.3928, 0.1172, 0.4098], ["Si", 0.1261, 0.8773, 0.4044], ["Ge", 0.3817, 0.6232, 0.4109], ["Si", 0.624, 0.3764, 0.4116], ["Ge", 0.8878, 0.1271, 0.405], ["Si", 0.6265, 0.8749, 0.4027], ["Ge", 0.8774, 0.6254, 0.4019], ["Si", 0.0059, 0.2505, 0.3593], ["Ge", 0.2519, 0.0054, 0.3616], ["Si", 0.0069, 0.7497, 0.3602], ["Ge", 0.2503, 0.505, 0.3627], ["Si", 0.508, 0.2511, 0.3635], ["Ge", 0.749, 0.0071, 0.3608], ["Si", 0.5013, 0.7471, 0.3613], ["Ge", 0.743, 0.4983, 0.3613], ["Si", 0.1223, 0.125, 0.3155], ["Ge", 0.3778, 0.375, 0.3155], ["Si", 0.1223, 0.625, 0.3155], ["Ge", 0.3778, 0.875, 0.3155], ["Si", 0.6223, 0.125, 0.3155], ["Ge", 0.8778, 0.375, 0.3155], ["Si", 0.6223, 0.625, 0.3155], ["Ge", 0.8778, 0.875, 0.3155], ["Si", 0.0027, 0.0, 0.2704], ["Ge", 0.2472, 0.25, 0.2704], ["Si", 0.0027, 0.5, 0.2704], ["Ge", 0.2472, 0.75, 0.2704], ["Si", 0.5027, 0.0, 0.2704], ["Ge", 0.7472, 0.25, 0.2704], ["Si", 0.5027, 0.5, 0.2704], ["Ge", 0.7472, 0.75, 0.2704], ["Si", 0.1223, 0.375, 0.2254], ["Ge", 0.3778, 0.125, 0.2254], ["Si", 0.1223, 0.875, 0.2254], ["Ge", 0.3778, 0.625, 0.2254], ["Si", 0.6223, 0.375, 0.2254], ["Ge", 0.8778, 0.125, 0.2254], ["Si", 0.6223, 0.875, 0.2254], ["Ge", 0.8778, 0.625, 0.2254], ["Si", 0.0027, 0.25, 0.1803], ["Ge", 0.2472, 0.0, 0.1803], ["Si", 0.0027, 0.75, 0.1803], ["Ge", 0.2472, 0.5, 0.1803], ["Si", 0.5027, 0.25, 0.1803], ["Ge", 0.7472, 0.0, 0.1803], ["Si", 0.5027, 0.75, 0.1803], ["Ge", 0.7472, 0.5, 0.1803], ["Si", 0.1223, 0.125, 0.1352], ["Ge", 0.3778, 0.375, 0.1352], ["Si", 0.1223, 0.625, 0.1352], ["Ge", 0.3778, 0.875, 0.1352], ["Si", 0.6223, 0.125, 0.1352], ["Ge", 0.8778, 0.375, 0.1352], ["Si", 0.6223, 0.625, 0.1352], ["Ge", 0.8778, 0.875, 0.1352], ["Si", 0.0019, 0.0044, 0.0899], ["Ge", 0.2482, 0.2485, 0.0925], ["Si", 0.9986, 0.505, 0.0887], ["Ge", 0.2478, 0.7496, 0.0888], ["Si", 0.5026, 0.9999, 0.0885], ["Ge", 0.7447, 0.2543, 0.0866], ["Si", 0.5066, 0.4962, 0.0895], ["Ge", 0.7439, 0.7513, 0.0881], ["Si", 0.1167, 0.3656, 0.0493], ["Ge", 0.3843, 0.138, 0.0466], ["Si", 0.1289, 0.8857, 0.0452], ["Ge", 0.3778, 0.6166, 0.0463], ["Si", 0.621, 0.3808, 0.038], ["Ge", 0.8798, 0.1302, 0.0431], ["Si", 0.6036, 0.8629, 0.0409], ["Ge", 0.8905, 0.645, 0.0411], ["Si", 0.0288, 0.2324, 0.9989], ["Ge", 0.2435, 0.029, 0.0008], ["Si", 0.9971, 0.8008, 0.9946], ["Ge", 0.2533, 0.4743, 0.0045], ["Si", 0.4684, 0.2774, 0.9951], ["Ge", 0.7579, 0.9803, 0.0051], ["Si", 0.4921, 0.7136, 0.9918], ["Ge", 0.7359, 0.5423, 0.9968], ["O", 0.3712, 0.9479, 0.7722], ["Hf", 0.8511, 0.0388, 0.7052], ["O", 0.9633, 0.1611, 0.6792], ["Hf", 0.2008, 0.2639, 0.8354], ["O", 0.5887, 0.0643, 0.8753], ["O", 0.9481, 0.5491, 0.5664], ["O", 0.795, 0.2202, 0.5076], ["Hf", 0.6154, 0.0741, 0.6424], ["Zr", 0.7813, 0.5844, 0.6007], ["Hf", 0.7932, 0.789, 0.791], ["O", 0.7079, 0.8995, 0.835], ["O", 0.4024, 0.9402, 0.8561], ["O", 0.4928, 0.9054, 0.6472], ["Hf", 0.2529, 0.3899, 0.5506], ["O", 0.2628, 0.8765, 0.5881], ["Zr", 0.0025, 0.4566, 0.9173], ["Hf", 0.6489, 0.2766, 0.7445], ["Zr", 0.2309, 0.6797, 0.9208], ["O", 0.8192, 0.5271, 0.9462], ["O", 0.2585, 0.5597, 0.5373], ["O", 0.7223, 0.7578, 0.5058], ["Hf", 0.5408, 0.724, 0.6388], ["O", 0.682, 0.6851, 0.6846], ["O", 0.9476, 0.713, 0.632], ["Hf", 0.8368, 0.5142, 0.7191], ["Hf", 0.8329, 0.7915, 0.6738], ["O", 0.9871, 0.3162, 0.9588], ["O", 0.4452, 0.1521, 0.6522], ["O", 0.9269, 0.6831, 0.7216], ["O", 0.2172, 0.7658, 0.5073], ["Zr", 0.3287, 0.2979, 0.6462], ["O", 0.5847, 0.0011, 0.4962], ["O", 0.1727, 0.8127, 0.7737], ["O", 0.0874, 0.3666, 0.5305], ["Hf", 0.2435, 0.9153, 0.8252], ["O", 0.1757, 0.8063, 0.8704], ["O", 0.7503, 0.3228, 0.7989], ["O", 0.9941, 0.8187, 0.5504], ["O", 0.1279, 0.1339, 0.9831], ["O", 0.0264, 0.5427, 0.7888], ["O", 0.0464, 0.0005, 0.6038], ["O", 0.377, 0.6472, 0.6226], ["Zr", 0.6626, 0.2206, 0.8452], ["Hf", 0.3484, 0.4133, 0.76], ["O", 0.7055, 0.0214, 0.9529], ["O", 0.3362, 0.5876, 0.8835], ["Zr", 0.4683, 0.498, 0.8537], ["Hf", 0.9186, 0.342, 0.5477], ["O", 0.8953, 0.3973, 0.4728], ["Hf", 0.9849, 0.7901, 0.8768], ["O", 0.2463, 0.1743, 0.5999], ["O", 0.2651, 0.5772, 0.7461], ["O", 0.6116, 0.6381, 0.9742], ["O", 0.3829, 0.7344, 0.9572], ["O", 0.6047, 0.6112, 0.868], ["Hf", 0.6493, 0.1392, 0.5419], ["O", 0.5602, 0.3488, 0.8695], ["O", 0.4788, 0.2955, 0.7492], ["O", 0.603, 0.1236, 0.7922], ["O", 0.9047, 0.0989, 0.7627], ["O", 0.1704, 0.254, 0.678], ["Zr", 0.4216, 0.0851, 0.9094], ["Zr", 0.6491, 0.8566, 0.5492], ["Hf", 0.358, 0.0117, 0.6155], ["O", 0.069, 0.7846, 0.9494], ["O", 0.5344, 0.0254, 0.5795], ["O", 0.9873, 0.3497, 0.6119], ["O", 0.4848, 0.5313, 0.7869], ["O", 0.96, 0.1728, 0.5658], ["O", 0.0461, 0.5903, 0.4769], ["O", 0.1477, 0.0641, 0.8339], ["O", 0.7156, 0.7632, 0.6038], ["O", 0.8581, 0.5098, 0.6534], ["O", 0.978, 0.9089, 0.6799], ["O", 0.1062, 0.5495, 0.6876], ["Hf", 0.0988, 0.6567, 0.7465], ["O", 0.7758, 0.9908, 0.552], ["O", 0.1489, 0.6729, 0.599], ["Zr", 0.068, 0.6665, 0.5347], ["O", 0.0227, 0.2393, 0.8065], ["O", 0.7515, 0.4341, 0.5607], ["O", 0.1717, 0.5276, 0.9571], ["O", 0.2097, 0.2948, 0.7664], ["O", 0.1405, 0.0563, 0.7424], ["Hf", 0.9623, 0.0597, 0.8248], ["O", 0.8108, 0.7874, 0.9087], ["Zr", 0.0986, 0.8415, 0.632], ["O", 0.8789, 0.8814, 0.4619], ["Zr", 0.5402, 0.9582, 0.8115], ["O", 0.7959, 0.8821, 0.7349], ["O", 0.7518, 0.9566, 0.6545], ["O", 0.3935, 0.8791, 0.4685], ["Zr", 0.5783, 0.6389, 0.7454], ["O", 0.8817, 0.8867, 0.9878], ["O", 0.2373, 0.9819, 0.6624], ["Hf", 0.7657, 0.6151, 0.8896], ["O", 0.866, 0.6833, 0.8402], ["O", 0.6936, 0.1495, 0.6999], ["O", 0.4994, 0.1974, 0.953], ["O", 0.6387, 0.6289, 0.4435], ["O", 0.3188, 0.9968, 0.9514], ["O", 0.0388, 0.0363, 0.4902], ["Zr", 0.325, 0.7178, 0.5643], ["O", 0.1942, 0.7649, 0.6894], ["Hf", 0.0446, 0.5209, 0.6279], ["Zr", 0.7662, 0.9698, 0.8962], ["O", 0.8196, 0.1341, 0.8595], ["O", 0.2087, 0.4368, 0.6171], ["O", 0.4533, 0.6758, 0.6979], ["O", 0.6833, 0.194, 0.6023], ["O", 0.3172, 0.1874, 0.8765], ["O", 0.328, 0.392, 0.826], ["O", 0.4969, 0.7691, 0.5675], ["O", 0.5605, 0.2771, 0.5228], ["O", 0.3631, 0.4304, 0.6901], ["O", 0.8606, 0.4555, 0.8698], ["Hf", 0.0632, 0.2177, 0.7346], ["O", 0.6708, 0.4425, 0.7192], ["O", 0.9488, 0.9701, 0.8876], ["O", 0.7503, 0.616, 0.7686], ["O", 0.9285, 0.3712, 0.7404], ["O", 0.4139, 0.3659, 0.589], ["O", 0.5135, 0.5207, 0.5074], ["Hf", 0.2424, 0.9253, 0.7248], ["O", 0.3128, 0.3078, 0.4956], ["O", 0.3667, 0.3766, 0.9811], ["O", 0.0481, 0.62, 0.895], ["O", 0.5898, 0.7966, 0.777], ["O", 0.6019, 0.5565, 0.6072], ["Hf", 0.5648, 0.4242, 0.5584], ["Zr", 0.0648, 0.182, 0.6242], ["Hf", 0.2912, 0.595, 0.6778], ["O", 0.9543, 0.8773, 0.8125], ["Zr", 0.9374, 0.4021, 0.8127], ["Hf", 0.9546, 0.9961, 0.5461], ["O", 0.0843, 0.3733, 0.8669]]}, "structure_after_r2scan": {"lattice_angstrom": [[11.106, 0.0, 0.0], [0.0, 11.106, 0.0], [0.0, 0.0, 30.801]], "sites_fractional": [["Si", 0.9812, 0.9746, 0.448], ["Ge", 0.2628, 0.2602, 0.4445], ["Si", 0.9805, 0.4868, 0.4458], ["Ge", 0.2661, 0.7786, 0.4525], ["Si", 0.4974, 0.9649, 0.454], ["Ge", 0.7841, 0.273, 0.4522], ["Si", 0.535, 0.5315, 0.4558], ["Ge", 0.7553, 0.755, 0.4505], ["Si", 0.1177, 0.374, 0.4044], ["Ge", 0.392, 0.1154, 0.4096], ["Si", 0.1229, 0.8754, 0.405], ["Ge", 0.3789, 0.6231, 0.412], ["Si", 0.6211, 0.3749, 0.4121], ["Ge", 0.8842, 0.1255, 0.4055], ["Si", 0.6255, 0.8717, 0.4045], ["Ge", 0.876, 0.6256, 0.403], ["Si", 0.003, 0.2479, 0.359], ["Ge", 0.2499, 0.0029, 0.3615], ["Si", 0.0052, 0.7484, 0.3599], ["Ge", 0.2505, 0.5036, 0.3625], ["Si", 0.5067, 0.2506, 0.3629], ["Ge", 0.7464, 0.0037, 0.361], ["Si", 0.5003, 0.7461, 0.3616], ["Ge", 0.7419, 0.4975, 0.3615], ["Si", 0.1223, 0.125, 0.3155], ["Ge", 0.3778, 0.375, 0.3155], ["Si", 0.1223, 0.625, 0.3155], ["Ge", 0.3778, 0.875, 0.3155], ["Si", 0.6223, 0.125, 0.3155], ["Ge", 0.8778, 0.375, 0.3155], ["Si", 0.6223, 0.625, 0.3155], ["Ge", 0.8778, 0.875, 0.3155], ["Si", 0.0027, 0.0, 0.2704], ["Ge", 0.2472, 0.25, 0.2704], ["Si", 0.0027, 0.5, 0.2704], ["Ge", 0.2472, 0.75, 0.2704], ["Si", 0.5027, 0.0, 0.2704], ["Ge", 0.7472, 0.25, 0.2704], ["Si", 0.5027, 0.5, 0.2704], ["Ge", 0.7472, 0.75, 0.2704], ["Si", 0.1223, 0.375, 0.2254], ["Ge", 0.3778, 0.125, 0.2254], ["Si", 0.1223, 0.875, 0.2254], ["Ge", 0.3778, 0.625, 0.2254], ["Si", 0.6223, 0.375, 0.2254], ["Ge", 0.8778, 0.125, 0.2254], ["Si", 0.6223, 0.875, 0.2254], ["Ge", 0.8778, 0.625, 0.2254], ["Si", 0.0027, 0.25, 0.1803], ["Ge", 0.2472, 0.0, 0.1803], ["Si", 0.0027, 0.75, 0.1803], ["Ge", 0.2472, 0.5, 0.1803], ["Si", 0.5027, 0.25, 0.1803], ["Ge", 0.7472, 0.0, 0.1803], ["Si", 0.5027, 0.75, 0.1803], ["Ge", 0.7472, 0.5, 0.1803], ["Si", 0.1223, 0.125, 0.1352], ["Ge", 0.3778, 0.375, 0.1352], ["Si", 0.1223, 0.625, 0.1352], ["Ge", 0.3778, 0.875, 0.1352], ["Si", 0.6223, 0.125, 0.1352], ["Ge", 0.8778, 0.375, 0.1352], ["Si", 0.6223, 0.625, 0.1352], ["Ge", 0.8778, 0.875, 0.1352], ["Si", 0.001, 0.0045, 0.0899], ["Ge", 0.2479, 0.2488, 0.0929], ["Si", 0.9976, 0.5051, 0.0892], ["Ge", 0.2474, 0.75, 0.0895], ["Si", 0.5024, 0.9989, 0.0888], ["Ge", 0.7443, 0.254, 0.0872], ["Si", 0.5049, 0.4961, 0.0894], ["Ge", 0.7441, 0.7507, 0.0881], ["Si", 0.1156, 0.3664, 0.05], ["Ge", 0.3817, 0.1346, 0.0469], ["Si", 0.1268, 0.8829, 0.0454], ["Ge", 0.3741, 0.6162, 0.0464], ["Si", 0.6187, 0.3774, 0.0378], ["Ge", 0.8777, 0.1299, 0.043], ["Si", 0.6037, 0.8624, 0.0406], ["Ge", 0.8884, 0.6413, 0.0405], ["Si", 0.0279, 0.233, 0.0003], ["Ge", 0.2389, 0.0272, 0.002], ["Si", 0.9941, 0.797, 0.9958], ["Ge", 0.252, 0.4721, 0.0051], ["Si", 0.4647, 0.2736, 0.9961], ["Ge", 0.7578, 0.9787, 0.0055], ["Si", 0.4917, 0.7119, 0.9931], ["Ge", 0.7335, 0.5378, 0.9978], ["O", 0.3665, 0.9401, 0.7716], ["Hf", 0.843, 0.0329, 0.7049], ["O", 0.9602, 0.1488, 0.6783], ["Hf", 0.1964, 0.2562, 0.8352], ["O", 0.584, 0.0568, 0.8762], ["O", 0.9418, 0.5413, 0.5665], ["O", 0.7877, 0.2146, 0.5069], ["Hf", 0.6068, 0.07, 0.6428], ["Zr", 0.7745, 0.5761, 0.6019], ["Hf", 0.789, 0.7824, 0.7907], ["O", 0.7033, 0.8933, 0.8347], ["O", 0.3974, 0.9343, 0.8556], ["O", 0.4823, 0.896, 0.6478], ["Hf", 0.2467, 0.383, 0.5502], ["O", 0.2568, 0.8671, 0.5874], ["Zr", 0.9994, 0.4512, 0.9167], ["Hf", 0.6496, 0.273, 0.7447], ["Zr", 0.2303, 0.6772, 0.9216], ["O", 0.8149, 0.5222, 0.9466], ["O", 0.2471, 0.5532, 0.5378], ["O", 0.7245, 0.7517, 0.5085], ["Hf", 0.5314, 0.7163, 0.6394], ["O", 0.6711, 0.6814, 0.6851], ["O", 0.9362, 0.7019, 0.6314], ["Hf", 0.8436, 0.5067, 0.7215], ["Hf", 0.8227, 0.7854, 0.673], ["O", 0.9843, 0.3145, 0.9598], ["O", 0.4362, 0.1428, 0.653], ["O", 0.9213, 0.6811, 0.7202], ["O", 0.2108, 0.7597, 0.5069], ["Zr", 0.322, 0.289, 0.6457], ["O", 0.5785, 0.9964, 0.4968], ["O", 0.169, 0.8027, 0.7738], ["O", 0.0815, 0.3553, 0.5316], ["Hf", 0.2391, 0.9074, 0.8249], ["O", 0.172, 0.8008, 0.8709], ["O", 0.7476, 0.3156, 0.8004], ["O", 0.996, 0.8144, 0.5547], ["O", 0.1265, 0.1347, 0.9843], ["O", 0.9964, 0.5302, 0.781], ["O", 0.0422, 0.9963, 0.6023], ["O", 0.3687, 0.64, 0.6224], ["Zr", 0.6554, 0.2109, 0.8461], ["Hf", 0.3432, 0.4049, 0.7599], ["O", 0.7054, 0.0189, 0.953], ["O", 0.3331, 0.5842, 0.8838], ["Zr", 0.4624, 0.4922, 0.8529], ["Hf", 0.9107, 0.3342, 0.5473], ["O", 0.8896, 0.3932, 0.4728], ["Hf", 0.9806, 0.7833, 0.8774], ["O", 0.2402, 0.166, 0.5996], ["O", 0.2527, 0.5642, 0.7462], ["O", 0.6099, 0.6339, 0.9757], ["O", 0.3853, 0.7325, 0.9572], ["O", 0.601, 0.6026, 0.8679], ["Hf", 0.6433, 0.1322, 0.542], ["O", 0.5538, 0.342, 0.8684], ["O", 0.4799, 0.2926, 0.7496], ["O", 0.5985, 0.1166, 0.7926], ["O", 0.8989, 0.0891, 0.7624], ["O", 0.1645, 0.2451, 0.6777], ["Zr", 0.416, 0.0794, 0.9102], ["Zr", 0.6451, 0.8501, 0.5506], ["Hf", 0.3499, 0.0023, 0.6152], ["O", 0.0646, 0.7775, 0.9504], ["O", 0.5294, 0.0168, 0.5803], ["O", 0.9767, 0.3416, 0.6118], ["O", 0.4773, 0.5256, 0.7865], ["O", 0.9484, 0.1648, 0.5657], ["O", 0.0393, 0.5826, 0.4784], ["O", 0.1437, 0.0551, 0.834], ["O", 0.708, 0.7562, 0.6055], ["O", 0.8511, 0.5016, 0.6551], ["O", 0.9674, 0.9015, 0.6766], ["O", 0.0956, 0.5393, 0.6874], ["Hf", 0.0921, 0.6519, 0.7447], ["O", 0.7708, 0.985, 0.5528], ["O", 0.1416, 0.6629, 0.5997], ["Zr", 0.0637, 0.6594, 0.5353], ["O", 0.0188, 0.2292, 0.8063], ["O", 0.7448, 0.4273, 0.5613], ["O", 0.1716, 0.5257, 0.9575], ["O", 0.2077, 0.282, 0.7664], ["O", 0.1346, 0.044, 0.7421], ["Hf", 0.9579, 0.0514, 0.8245], ["O", 0.8054, 0.7812, 0.9096], ["Zr", 0.0858, 0.8339, 0.6293], ["O", 0.8792, 0.8843, 0.4669], ["Zr", 0.5349, 0.9502, 0.8107], ["O", 0.7909, 0.8755, 0.7347], ["O", 0.7398, 0.9509, 0.6552], ["O", 0.3877, 0.8778, 0.4695], ["Zr", 0.5756, 0.6302, 0.7448], ["O", 0.8813, 0.8853, 0.9881], ["O", 0.2308, 0.9703, 0.6618], ["Hf", 0.7608, 0.6086, 0.89], ["O", 0.8609, 0.6781, 0.8411], ["O", 0.6887, 0.1459, 0.6996], ["O", 0.4928, 0.193, 0.9537], ["O", 0.6416, 0.6234, 0.4471], ["O", 0.3114, 0.9928, 0.9519], ["O", 0.0416, 0.0363, 0.4907], ["Zr", 0.3206, 0.7104, 0.5636], ["O", 0.1836, 0.7537, 0.6897], ["Hf", 0.0357, 0.5118, 0.6275], ["Zr", 0.7617, 0.9628, 0.8963], ["O", 0.8149, 0.1264, 0.8592], ["O", 0.2006, 0.428, 0.6173], ["O", 0.4435, 0.6635, 0.6982], ["O", 0.6721, 0.1906, 0.6025], ["O", 0.3121, 0.1812, 0.8768], ["O", 0.3214, 0.3858, 0.826], ["O", 0.4914, 0.761, 0.567], ["O", 0.5545, 0.2705, 0.5228], ["O", 0.3555, 0.4206, 0.6899], ["O", 0.8575, 0.4497, 0.8702], ["Hf", 0.0589, 0.2078, 0.7336], ["O", 0.6735, 0.4391, 0.7211], ["O", 0.9445, 0.963, 0.8874], ["O", 0.7469, 0.6117, 0.7685], ["O", 0.9198, 0.3486, 0.7389], ["O", 0.4071, 0.3599, 0.5889], ["O", 0.5061, 0.515, 0.5077], ["Hf", 0.2378, 0.9146, 0.7242], ["O", 0.3094, 0.3103, 0.4941], ["O", 0.3637, 0.3732, 0.9821], ["O", 0.0453, 0.6141, 0.8949], ["O", 0.5847, 0.7886, 0.7768], ["O", 0.5951, 0.5497, 0.6077], ["Hf", 0.5589, 0.4169, 0.5582], ["Zr", 0.0573, 0.1751, 0.6231], ["Hf", 0.2827, 0.5841, 0.6769], ["O", 0.9513, 0.8695, 0.8124], ["Zr", 0.9267, 0.3876, 0.8126], ["Hf", 0.9497, 0.9894, 0.5444], ["O", 0.0791, 0.3663, 0.8661]]}, "definitions": "The barrier for holes is the channel's valence edge less the insulator's, and that for electrons is the insulator's conduction edge less the channel's. By our own rule, the glass's valence edge passes over one filled level for every 20 anions, which in oxides usually puts it 0.2 to 0.7 eV under the highest, and with nitrogen can put it further. Its conduction edge passes over up to as many empty levels that are spread over fewer than ten atoms.", "run_times": ["r²SCAN and HSE06 on the channel's crystal in our DFT code (8 atoms): 40 s on 16 vCPUs (AMD EPYC).", "melt, quench and vibrations of the glass with PET-MAD, 6 runs (99 atoms): 1,323 to 3,395 s each on 4 vCPUs (AMD EPYC, Intel Xeon).", "r²SCAN relaxation of the glass in our DFT code, 6 runs (99 atoms): 97 to 280 s each on 16 vCPUs (AMD EPYC, Intel Xeon).", "levels of the glass in our DFT code, once with HSE06 and twice with dielectric-dependent PBE0, 6 runs (99 atoms): 339 to 911 s each on 16 vCPUs (AMD EPYC, Intel Xeon).", "melt and quench of the insulator on the channel with PET-MAD, 10 runs (224 atoms): 705 to 1,333 s each on 16 vCPUs (AMD EPYC, Intel Xeon).", "r²SCAN relaxation of the stack in our DFT code, 10 runs (224 atoms): 188 to 501 s each on 16 vCPUs (AMD EPYC, Intel Xeon)."]}